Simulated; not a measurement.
{"formula": "CsSc(SeO3)2", "space_group": "Pnma", "property": "the band gap in LAK, TASK, mTASK or HLE17, semilocal stand-ins for a hybrid", "method": {"name": "a meta-GGA made for gaps, starting from the crystal as relaxed in r²SCAN", "program": "VASP 6.6.1", "settings": {"functional": "TASK"}, "run_in": "TASK", "in_general": "Each meta-GGA is self-consistent on the ground state's structure and magnetic order, without spin–orbit coupling. Against measured gaps, our mean signed errors for s–p semiconductors and for insulators over 4.5 eV were: TASK +0.1 and −0.5 eV, mTASK +0.4 and +0.5, LAK −0.2 and −2.4, HLE17 −0.3 and −1.7, and r²SCAN −0.6 and −2.5. All were low for oxides with empty d shells, and TASK averaged −0.7 in oxides and fluorides. VASP gives the levels, and our own scripts find the band edges. Any check in GPAW calls Libxc through a wrapper of our own for LAK and HLE17, and makes some of its PAW files afresh."}, "values": {"band_gap_in_TASK_in_eV": 5.39, "excess_of_the_least_direct_gap_over_the_band_gap_in_TASK_in_eV": 0.03}, "structure": {"cell": {"a": 17.629, "b": 5.629, "c": 7.015}, "sites": [["Cs", "4c", 0.1064, 0.25, 0.1299], ["Sc", "4c", 0.3705, 0.25, 0.1465], ["Se", "4c", 0.0314, 0.25, 0.6091], ["Se", "4c", 0.2505, 0.25, 0.5844], ["O", "4c", 0.315, 0.25, 0.405], ["O", "4c", 0.4348, 0.25, 0.8848], ["O", "8d", 0.0524, 0.0139, 0.7518], ["O", "8d", 0.1953, 0.0164, 0.5209]], "relaxed_in": "r²SCAN", "starting_structure": "a measured one from the Crystallography Open Database"}, "notes_on_the_results": {"notes": ["Band gap in TASK, by VASP, on the structure that r²SCAN gave: 5.39 eV, indirect, from a point near k = (0, 0.22, 0.28) to Γ. The least direct gap is 5.42 eV, at Γ. Here k is in the reciprocal axes of the conventional cell.", "Band gap in r²SCAN itself, by our DFT code in the ground state: 4.76 eV, indirect, from a point near k = (0, 0.25, 0.27) to the zone-boundary point k = (0, 0.5, 0.5)."]}, "run_times": {"this_calculation": ["VASP, TASK ground state and band-edge search (40 atoms, 16 k-points): 42 min on 16 vCPUs (AMD EPYC)."]}}